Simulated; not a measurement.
{"material": "amorphous SiO₂/largely crystalline HfO₂ with an oxide layer of Nb, at 3.6×10¹⁴ cations/cm²", "family": "thinner and thicker dipole layers between amorphous silica and largely crystalline hafnia", "design": {"dopant": "Nb", "codopant": null, "share": 50, "cations": 4}, "added_cations_1e14_per_cm2": {"Nb": 3.63}, "method": "Learned potentials made this structure. NEP89 quenched the two films, and PET-MAD relaxed them, and then, with every mass set to 25 u, melted the middle of the stack at 5000 K, held it at 3200 K for 4.5 ps, cooled it to 1400 K in 9 ps and then to 100 K, and relaxed it. r²SCAN at 500 eV (PAW, Γ point, dipole correction) then relaxed it for up to 12 steps, towards 0.12 eV/Å. Atoms tagged 0 stayed where the potentials put them, and those tagged 2 moved as one body. The undoped stacks' and crystalline oxides' values were calculated beforehand in the DFT code, with the same PAW files. A threshold shift is the vacuum step of a blank, which is the same stack with a layer of HfO₂, less this stack's. The blank's layer has as many cations as this one. What HSE06 adds to the blank is taken from a blank with eight. No cell was tested for whether bonds still join the silica to the hafnia.", "check_against_measurements": "At this dose the method failed its check. With La, Al and Y, mean shifts from the blank were 0.165 V off, where predicting no shift gives 0.166, though the three came out in the measured order. From the stack with no layer, which wasn't the check's zero, they were 0.05 V off. The measured values were interpolated or scaled from other doses, and the other elements and quantities are unchecked at this one. No measured shift was compared for Nb.", "limits": "There is no silicon channel, gate metal or fixed charge, and the layer was put at the interface by hand. The potentials have no explicit long-range electrostatics. PET-MAD's energies favour large dipoles more than r²SCAN's do, so it probably exaggerates differences between layers. The slab's free faces can set its gap. The melt's height is fixed by an assumed volume for each oxide, which the added thickness mostly repeats.", "note": "This is one small glass. Its step scatters from glass to glass by 0.6 to 1.2 V, depending on the layer, so only the mean of many is a prediction. A state's shares are as the DFT code divides it among the atoms, and another division would give other shares.", "zero_of_the_shifts": "The blank only adds HfO₂ to HfO₂, which should shift nothing, yet its vacuum step lies 0.21 ± 0.05 V from that of the stack with no layer, for an unknown cause. So the zero of these shifts is unsure by about that much, and those from the blank were mostly more negative than the measured ones.", "threshold_shift_of_all_cells_V": {"mean": -0.245, "standard_error": 0.067, "cells": 128, "mean_from_the_stack_with_no_layer": -0.032}, "r2SCAN": {"vacuum_step_hafnia_less_silica_eV": -0.982, "slab_gap_eV": 3.03, "highest_filled_state_shares": {"O": 0.95, "Si": 0.0, "Hf": 0.05, "Nb": 0.0}, "lowest_empty_state_shares": {"O": 0.31, "Si": 0.0, "Hf": 0.05, "Nb": 0.64}, "threshold_shift_V": -0.589, "largest_force_left_eV_per_angstrom": 0.107, "dopants": {"Nb": {"effective_coordination_number": 4.58, "oxygen_bond_angstrom": 1.916, "share_of_its_oxygens_on_Si": 0.28, "share_of_its_oxygens_on_Hf": 0.72}}, "Si_O_Si_bridges": 43, "oxygens_on_one_Si": 10, "O_O_bonds": 0}, "structure_from_the_learned_potentials": {"cell_angstrom": [10.5, 10.5, 28.0], "elements": "O O O O O Si Si O O O O O O O Si O O Si O O O Si Si Si Si O O Si O O O Si O Si O O O O O O O Si O O O Si O Si O O Si Si O O Si O Si O O Si Si O O O Si O Si O O Si O Si Hf Hf Hf Hf Hf O O O O Hf O O Hf O Hf Hf Hf O O O O Hf O Hf O O O O O O O O O O O O O O O Hf Hf O Hf O Hf O O O Hf O Hf O O O O Hf O Hf O Hf Hf Hf O O O O O O O O O Hf Nb Nb O O O Nb O O O O O O Nb O", "tags": "11101111001111100001111010001011000001101101100001000001001011000110000121212121212221212211122211122221221121121221221211112211111121221221221111111111111111", "positions_angstrom": [[3.924, 1.603, 16.924], [2.319, 7.678, 10.404], [1.859, 4.451, 10.032], [6.349, 4.383, 5.695], [8.339, 9.739, 11.571], [3.202, 7.25, 11.704], [0.771, 3.378, 10.636], [4.742, 7.181, 11.215], [3.03, 7.819, 6.047], [0.044, 4.913, 8.425], [10.199, 0.242, 9.947], [8.296, 4.031, 11.698], [0.375, 10.11, 12.409], [5.943, 4.919, 11.304], [5.649, 9.996, 15.074], [4.617, 9.996, 6.216], [5.6, 1.878, 5.701], [1.66, 4.864, 8.482], [2.139, 3.711, 7.449], [5.802, 8.821, 13.981], [6.292, 6.417, 9.154], [6.774, 3.539, 11.398], [2.476, 8.902, 9.354], [7.954, 4.515, 5.959], [6.097, 6.425, 10.772], [3.749, 8.804, 8.396], [10.024, 2.492, 7.381], [2.183, 3.877, 5.828], [6.556, 2.818, 9.934], [4.959, 3.397, 7.774], [0.796, 8.321, 14.551], [9.352, 3.138, 12.544], [3.728, 3.622, 5.398], [8.817, 10.15, 6.095], [9.662, 0.844, 5.364], [1.021, 2.878, 5.233], [1.15, 9.013, 8.394], [6.472, 2.53, 12.625], [7.019, 8.893, 9.313], [2.187, 6.271, 7.886], [0.333, 3.713, 12.174], [2.937, 1.195, 10.822], [5.723, 0.973, 8.174], [9.492, 8.312, 9.75], [2.721, 10.233, 10.218], [6.803, 7.678, 8.246], [1.872, 5.429, 5.42], [10.202, 9.527, 8.878], [5.679, 7.827, 7.077], [3.047, 0.946, 12.454], [5.149, 3.364, 6.147], [10.038, 2.383, 5.753], [9.385, 9.998, 7.596], [8.171, 4.303, 7.574], [5.798, 0.552, 6.592], [4.112, 1.989, 10.032], [9.48, 3.697, 8.323], [8.848, 3.365, 5.213], [9.211, 1.583, 12.053], [4.233, 8.568, 6.882], [8.066, 8.524, 10.534], [9.849, 3.126, 9.822], [7.244, 10.468, 6.212], [8.555, 5.945, 5.442], [9.135, 7.288, 6.162], [1.568, 1.998, 10.65], [5.326, 2.324, 8.986], [8.223, 7.359, 7.521], [0.26, 7.228, 6.34], [1.817, 6.752, 6.375], [8.934, 8.699, 5.36], [9.682, 0.171, 11.482], [0.91, 1.382, 22.351], [4.938, 4.897, 18.724], [3.504, 3.132, 21.266], [0.137, 8.391, 18.657], [8.753, 6.632, 21.243], [2.421, 0.202, 14.923], [2.388, 4.881, 20.97], [3.651, 6.464, 19.028], [7.633, 4.883, 20.958], [2.445, 3.162, 17.286], [4.875, 3.136, 22.739], [7.317, 10.126, 22.776], [6.169, 1.38, 22.362], [1.876, 8.392, 17.257], [3.505, 6.634, 21.263], [7.811, 3.02, 17.469], [8.751, 10.132, 21.242], [2.062, 3.13, 22.787], [8.692, 4.924, 17.277], [4.612, 9.352, 16.143], [2.547, 3.22, 15.125], [6.17, 4.882, 22.359], [10.119, 3.132, 22.718], [0.914, 4.88, 22.353], [5.201, 0.962, 14.436], [3.678, 3.129, 19.103], [1.227, 4.886, 17.002], [4.914, 1.388, 20.781], [4.915, 8.382, 20.779], [7.318, 6.632, 22.774], [2.06, 6.632, 22.78], [3.248, 6.654, 15.411], [7.634, 8.381, 20.955], [10.162, 1.385, 20.761], [6.212, 3.29, 18.6], [9.042, 3.095, 19.129], [10.162, 8.386, 20.763], [2.634, 5.924, 12.432], [6.755, 0.88, 18.013], [6.171, 8.38, 22.358], [7.274, 1.93, 14.328], [7.318, 3.133, 22.776], [0.914, 8.383, 22.35], [0.998, 6.575, 18.833], [3.503, 10.135, 21.262], [4.874, 10.135, 22.734], [3.864, 4.745, 17.047], [2.059, 10.133, 22.783], [2.667, 10.281, 17.255], [9.054, 6.716, 19.102], [4.963, 1.494, 18.659], [3.763, 10.386, 18.957], [10.12, 6.633, 22.717], [4.874, 6.634, 22.739], [1.4, 1.393, 17.093], [2.495, 6.451, 17.373], [1.012, 3.185, 18.811], [3.297, 5.024, 14.033], [6.859, 8.658, 17.784], [10.324, 4.886, 18.617], [8.751, 3.133, 21.243], [10.491, 1.41, 18.624], [2.386, 1.384, 20.968], [10.162, 4.88, 20.765], [1.079, 10.174, 18.801], [2.389, 8.386, 20.97], [4.912, 4.887, 20.78], [9.03, 10.146, 19.058], [10.118, 10.138, 22.716], [7.633, 1.382, 20.964], [6.85, 6.693, 15.909], [5.182, 7.257, 15.017], [7.779, 6.844, 17.537], [1.68, 9.449, 13.627], [7.209, 10.498, 15.462], [6.755, 3.008, 15.774], [3.088, 8.452, 12.805], [7.985, 10.048, 17.428], [3.953, 3.279, 13.115], [7.422, 7.249, 11.311], [6.477, 6.154, 18.58], [9.264, 8.413, 17.11], [8.961, 2.982, 14.093], [9.096, 1.405, 17.074], [3.488, 1.843, 14.127], [5.088, 5.706, 13.871]]}, "structure_after_r2SCAN": {"cell_angstrom": [10.5, 10.5, 28.0], "elements": "O O O O O Si Si O O O O O O O Si O O Si O O O Si Si Si Si O O Si O O O Si O Si O O O O O O O Si O O O Si O Si O O Si Si O O Si O Si O O Si Si O O O Si O Si O O Si O Si Hf Hf Hf Hf Hf O O O O Hf O O Hf O Hf Hf Hf O O O O Hf O Hf O O O O O O O O O O O O O O O Hf Hf O Hf O Hf O O O Hf O Hf O O O O Hf O Hf O Hf Hf Hf O O O O O O O O O Hf Nb Nb O O O Nb O O O O O O Nb O", "tags": "11101111001111100001111010001011000001101101100001000001001011000110000121212121212221212211122211122221221121121221221211112211111121221221221111111111111111", "positions_angstrom": [[3.921, 1.984, 16.902], [2.308, 7.724, 10.407], [1.861, 4.47, 10.032], [6.349, 4.383, 5.695], [8.345, 9.759, 11.562], [3.192, 7.394, 11.73], [0.762, 3.392, 10.607], [4.736, 7.299, 11.245], [3.03, 7.819, 6.047], [0.044, 4.913, 8.425], [10.185, 0.246, 9.942], [8.275, 4.12, 11.625], [0.358, 10.266, 12.44], [5.883, 4.99, 11.3], [5.601, 10.307, 15.073], [4.617, 9.996, 6.216], [5.6, 1.878, 5.701], [1.66, 4.864, 8.482], [2.139, 3.711, 7.449], [5.782, 9.168, 13.945], [6.258, 6.449, 9.167], [6.745, 3.632, 11.358], [2.478, 8.938, 9.354], [7.954, 4.515, 5.959], [6.062, 6.497, 10.786], [3.749, 8.804, 8.396], [10.024, 2.492, 7.381], [2.183, 3.877, 5.828], [6.541, 2.869, 9.918], [4.959, 3.397, 7.774], [0.816, 8.506, 14.574], [9.315, 3.207, 12.475], [3.728, 3.622, 5.398], [8.817, 10.15, 6.095], [9.662, 0.844, 5.364], [1.021, 2.878, 5.233], [1.15, 9.013, 8.394], [6.434, 2.665, 12.608], [7.028, 8.905, 9.298], [2.187, 6.271, 7.886], [0.322, 3.726, 12.136], [2.923, 1.247, 10.801], [5.723, 0.973, 8.174], [9.493, 8.313, 9.749], [2.733, 10.266, 10.227], [6.803, 7.678, 8.246], [1.872, 5.429, 5.42], [10.202, 9.527, 8.878], [5.679, 7.827, 7.077], [3.044, 1.143, 12.444], [5.149, 3.364, 6.147], [10.038, 2.383, 5.753], [9.385, 9.998, 7.596], [8.171, 4.303, 7.574], [5.798, 0.552, 6.592], [4.107, 2.015, 10.012], [9.48, 3.697, 8.323], [8.848, 3.365, 5.213], [9.134, 1.653, 11.996], [4.233, 8.568, 6.882], [8.07, 8.547, 10.529], [9.829, 3.134, 9.816], [7.244, 10.468, 6.212], [8.555, 5.945, 5.442], [9.135, 7.288, 6.162], [1.54, 2.006, 10.563], [5.324, 2.332, 8.98], [8.223, 7.359, 7.521], [0.26, 7.228, 6.34], [1.817, 6.752, 6.375], [8.934, 8.699, 5.36], [9.651, 0.236, 11.474], [0.924, 1.825, 22.311], [4.935, 5.313, 18.679], [3.519, 3.576, 21.226], [0.146, 8.812, 18.628], [8.767, 7.076, 21.203], [2.364, 0.47, 14.923], [2.402, 5.324, 20.93], [3.66, 6.883, 18.964], [7.647, 5.326, 20.918], [2.437, 3.559, 17.269], [4.89, 3.58, 22.699], [7.332, 10.57, 22.736], [6.184, 1.824, 22.322], [1.854, 8.803, 17.223], [3.52, 7.077, 21.223], [7.824, 3.471, 17.412], [8.765, 10.575, 21.202], [2.076, 3.573, 22.747], [8.733, 5.34, 17.219], [4.591, 9.66, 16.147], [2.504, 3.514, 15.115], [6.184, 5.325, 22.319], [10.134, 3.575, 22.678], [0.928, 5.323, 22.313], [5.132, 1.265, 14.458], [3.678, 3.559, 19.064], [1.242, 5.296, 16.965], [4.929, 1.832, 20.741], [4.929, 8.826, 20.739], [7.333, 7.076, 22.734], [2.074, 7.076, 22.74], [3.296, 7.024, 15.376], [7.648, 8.825, 20.915], [10.176, 1.829, 20.721], [6.209, 3.708, 18.517], [9.043, 3.519, 19.081], [10.177, 8.829, 20.723], [2.629, 6.099, 12.514], [6.747, 1.251, 18.035], [6.186, 8.823, 22.318], [7.22, 2.204, 14.351], [7.332, 3.577, 22.736], [0.928, 8.826, 22.31], [1.005, 6.992, 18.795], [3.517, 10.579, 21.222], [4.888, 10.579, 22.694], [3.881, 5.135, 16.978], [2.073, 10.576, 22.743], [2.655, 10.683, 17.267], [9.057, 7.147, 19.045], [4.969, 1.917, 18.631], [3.769, 10.809, 18.944], [10.135, 7.077, 22.677], [4.888, 7.077, 22.699], [1.386, 1.802, 17.077], [2.495, 6.874, 17.328], [1.011, 3.604, 18.783], [3.335, 5.282, 14.127], [6.865, 9.053, 17.744], [10.338, 5.309, 18.575], [8.765, 3.576, 21.203], [10.476, 1.83, 18.589], [2.401, 1.828, 20.928], [10.176, 5.324, 20.725], [1.084, 10.594, 18.788], [2.403, 8.829, 20.93], [4.927, 5.33, 20.74], [9.04, 10.579, 19.029], [10.132, 10.581, 22.676], [7.648, 1.825, 20.924], [6.953, 7.101, 15.816], [5.233, 7.563, 14.955], [7.798, 7.282, 17.474], [1.682, 9.647, 13.654], [7.158, 10.825, 15.465], [6.743, 3.381, 15.734], [3.061, 8.654, 12.767], [7.988, 10.465, 17.4], [3.942, 3.53, 13.132], [7.406, 7.288, 11.314], [6.484, 6.538, 18.476], [9.279, 8.865, 17.07], [8.95, 3.116, 14.034], [9.068, 1.816, 17.027], [3.416, 2.101, 14.108], [5.129, 5.954, 13.898]]}, "run_times": ["melt and quench of 2 cells with the learned potential PET-MAD, 64 runs (158 atoms): 1,985 to 5,702 s each on 4 vCPUs (AMD EPYC, Intel Xeon).", "r²SCAN relaxation, 128 runs (158 atoms): 85 to 743 s each on 16 vCPUs (AMD EPYC, Intel Xeon).", "HSE06 single point, 4 runs (158 atoms): 402 to 542 s each on 16 vCPUs (AMD EPYC)."]}